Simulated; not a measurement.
{"material": "amorphous Y₂O₃ on GaP", "family": "amorphous insulators on silicon, germanium and other cubic channels", "design": {"channel": "GaP", "host": "Y", "guest": null, "share": 0.2, "nitrogen": 0}, "what": "one periodic stack of amorphous Y₂O₃ and GaP(001), with two interfaces", "formula": "Ga48Y46O81P40", "method": "A stack is periodic, with two abrupt interfaces on GaP(001), and has no native oxide, interlayer, hydrogen or fixed charge. Both of the channel's faces end in Ga. The insulator has just enough extra anions to take the electrons of the faces' cut bonds. The insulator was melted and quenched between the faces by the learned potential PET-MAD, with every mass set to 25 u, under restraints that keep the channel whole, its back bonds free of anions, the anions apart and the film unpolarised. Then r²SCAN relaxed it for up to about eight steps at one k-point, with the channel's inner planes held, and lined up the two sides by the potentials at their atoms. The insulator's edges are medians over 6 cells of the glass alone, which PET-MAD quenched and r²SCAN relaxed. They are from PBE0 with 1/ε∞ of exact exchange, in one snapshot of PET-MAD's zero-point and 300 K vibrations. The channel's edges are HSE06's at r²SCAN's lattice, with the valence edge raised as spin–orbit coupling raises r²SCAN's. The code is our DFT code, but for the channel's lattice and spin–orbit shift and the glass's ε∞, which are VASP's.", "check_against_measurements": {"summary": "This method failed its check, against internal photoemission from one group on 12 channels and photoemission from seven groups on silicon. Between channels, a change in the insulator's conduction edge over the channel's valence edge was 0.68 eV off (root mean square), where 0.5 was allowed and predicting no change gives 0.70. A change of insulator was 0.69 eV off for electrons, against 0.64, and 0.87 for holes, against 0.92. Without silica, both were about twice as far off as predicting no change. Against internal photoemission, the conduction edges of insulators other than silica lay 0.5 eV too low on silicon, on average, and 0.5 eV too high on germanium. Barriers for holes were 0.7 eV too high on average, and Al₂O₃'s and HfO₂'s on silicon 0.9 to 2.3 eV too high. Nine of the alloy channels weren't compared, SiGe among them. The channel's gap, which the barrier for electrons subtracts, is unchecked, as are the density, the permittivity and the bonds.", "properties": {}}, "caveats": ["The potential feels no long-range field, and it sets where the ions near the interface end up, and so the interface's dipole. Melting eight pairs again in r²SCAN moved their mean barriers by up to 0.7 eV, and the standard errors leave that out.", "A stack has a gap if r²SCAN gives it over 0.3 eV at its one k-point. The others are averaged in, and the mean is unsound if they are the majority.", "By our own rule, a cell is partly crystallised if its cations' strongest Bragg peak is over half a perfect crystal's. Glassy ones have 0.15 to 0.4 of it, and some lie between.", "The hybrid's gaps of these glasses can miss those of real films by about 2 eV either way. Silica's is 9.9 eV against a measured 8.9 (Afanas'ev and Stesmans, 2000)."], "this_stack": {"electron_barrier_ev": 1.299, "hole_barrier_ev": 1.927, "r2scan_gap_at_one_k_point_ev": 2.079}, "mean_of_all_stacks": {"electron_barrier_ev": 0.975, "hole_barrier_ev": 2.251, "percent_with_a_gap": 100.0}, "partly_crystallised": false, "strongest_bragg_peak_of_the_cations": 0.463, "mean_atom_of_the_channel_faces": {"bonds_to_insulator_anions": 1.938, "bonds_to_insulator_cations": 0.0, "bonds_along_the_face": 0.0, "share_with_under_four_bonds": 0.062}, "largest_force_left_ev_angstrom": 0.074, "quench_ps": 13.8, "structure_from_learned_potential": {"lattice_angstrom": [[10.9, 0.0, 0.0], [0.0, 10.9, 0.0], [0.0, 0.0, 32.959]], "sites_fractional": [["Ga", 0.9745, 0.9629, 0.418], ["Ga", 0.2532, 0.2364, 0.4118], ["Ga", 0.9978, 0.5257, 0.4143], ["Ga", 0.2421, 0.7394, 0.4086], ["Ga", 0.5163, 0.0167, 0.4196], ["Ga", 0.7329, 0.2335, 0.4138], ["Ga", 0.5389, 0.5365, 0.4267], ["Ga", 0.748, 0.7467, 0.4057], ["P", 0.1171, 0.3684, 0.3782], ["P", 0.3801, 0.1178, 0.3715], ["P", 0.1216, 0.8772, 0.3721], ["P", 0.3923, 0.6237, 0.3766], ["P", 0.6249, 0.3838, 0.3769], ["P", 0.8718, 0.1137, 0.3755], ["P", 0.6182, 0.8819, 0.3733], ["P", 0.8739, 0.6225, 0.3671], ["Ga", 0.9968, 0.2437, 0.3331], ["Ga", 0.2486, 0.9997, 0.3301], ["Ga", 0.0018, 0.7515, 0.3293], ["Ga", 0.2531, 0.4978, 0.3347], ["Ga", 0.5029, 0.2554, 0.3321], ["Ga", 0.7487, 0.9992, 0.331], ["Ga", 0.4992, 0.7511, 0.3314], ["Ga", 0.7457, 0.4945, 0.3302], ["P", 0.125, 0.125, 0.2894], ["P", 0.375, 0.375, 0.2894], ["P", 0.125, 0.625, 0.2894], ["P", 0.375, 0.875, 0.2894], ["P", 0.625, 0.125, 0.2894], ["P", 0.875, 0.375, 0.2894], ["P", 0.625, 0.625, 0.2894], ["P", 0.875, 0.875, 0.2894], ["Ga", 0.0, 0.0, 0.248], ["Ga", 0.25, 0.25, 0.248], ["Ga", 0.0, 0.5, 0.248], ["Ga", 0.25, 0.75, 0.248], ["Ga", 0.5, 0.0, 0.248], ["Ga", 0.75, 0.25, 0.248], ["Ga", 0.5, 0.5, 0.248], ["Ga", 0.75, 0.75, 0.248], ["P", 0.125, 0.375, 0.2067], ["P", 0.375, 0.125, 0.2067], ["P", 0.125, 0.875, 0.2067], ["P", 0.375, 0.625, 0.2067], ["P", 0.625, 0.375, 0.2067], ["P", 0.875, 0.125, 0.2067], ["P", 0.625, 0.875, 0.2067], ["P", 0.875, 0.625, 0.2067], ["Ga", 0.0, 0.25, 0.1654], ["Ga", 0.25, 0.0, 0.1654], ["Ga", 0.0, 0.75, 0.1654], ["Ga", 0.25, 0.5, 0.1654], ["Ga", 0.5, 0.25, 0.1654], ["Ga", 0.75, 0.0, 0.1654], ["Ga", 0.5, 0.75, 0.1654], ["Ga", 0.75, 0.5, 0.1654], ["P", 0.125, 0.125, 0.124], ["P", 0.375, 0.375, 0.124], ["P", 0.125, 0.625, 0.124], ["P", 0.375, 0.875, 0.124], ["P", 0.625, 0.125, 0.124], ["P", 0.875, 0.375, 0.124], ["P", 0.625, 0.625, 0.124], ["P", 0.875, 0.875, 0.124], ["Ga", 0.0008, 0.9982, 0.0848], ["Ga", 0.2549, 0.2551, 0.0828], ["Ga", 0.9971, 0.5021, 0.0834], ["Ga", 0.2529, 0.7468, 0.0807], ["Ga", 0.5027, 0.9997, 0.0833], ["Ga", 0.7541, 0.2462, 0.0827], ["Ga", 0.5009, 0.5006, 0.0767], ["Ga", 0.746, 0.7461, 0.0812], ["P", 0.1281, 0.3838, 0.0434], ["P", 0.3891, 0.1351, 0.0423], ["P", 0.122, 0.8772, 0.0433], ["P", 0.3666, 0.6366, 0.0292], ["P", 0.642, 0.3653, 0.0368], ["P", 0.879, 0.115, 0.0421], ["P", 0.6162, 0.8708, 0.0403], ["P", 0.8726, 0.6201, 0.0388], ["Ga", 0.0232, 0.2327, 0.0075], ["Ga", 0.2472, 0.0152, 0.0094], ["Ga", 0.9863, 0.766, 0.0016], ["Ga", 0.1911, 0.5397, 0.9951], ["Ga", 0.546, 0.2118, 0.9963], ["Ga", 0.759, 0.981, 0.0019], ["Ga", 0.4626, 0.8088, 0.9891], ["Ga", 0.7964, 0.458, 0.9943], ["O", 0.7752, 0.8791, 0.6909], ["O", 0.9349, 0.0075, 0.6375], ["O", 0.1423, 0.1271, 0.9796], ["O", 0.3158, 0.9804, 0.5415], ["O", 0.0615, 0.4993, 0.8748], ["O", 0.9212, 0.6343, 0.6963], ["Y", 0.4324, 0.1962, 0.8429], ["Y", 0.7533, 0.124, 0.8169], ["O", 0.3431, 0.5563, 0.8749], ["Y", 0.5497, 0.451, 0.6499], ["Y", 0.7768, 0.0805, 0.6845], ["O", 0.248, 0.7952, 0.462], ["Y", 0.5816, 0.8356, 0.6699], ["O", 0.8625, 0.843, 0.4359], ["O", 0.4045, 0.0114, 0.8795], ["O", 0.4564, 0.966, 0.4687], ["Y", 0.8116, 0.4327, 0.5044], ["O", 0.2746, 0.2522, 0.8867], ["O", 0.5596, 0.5358, 0.7737], ["O", 0.1644, 0.7171, 0.8339], ["Y", 0.6193, 0.3434, 0.7572], ["O", 0.7332, 0.5116, 0.9462], ["O", 0.5057, 0.2901, 0.9492], ["Y", 0.8749, 0.4895, 0.836], ["O", 0.4786, 0.2678, 0.6215], ["O", 0.717, 0.8788, 0.5268], ["O", 0.9287, 0.2348, 0.6795], ["O", 0.5386, 0.1696, 0.7885], ["O", 0.8577, 0.3465, 0.8836], ["Y", 0.1898, 0.0317, 0.7504], ["O", 0.7126, 0.6336, 0.8612], ["Y", 0.0395, 0.5882, 0.748], ["O", 0.09, 0.6641, 0.9706], ["O", 0.4651, 0.4633, 0.4706], ["O", 0.3176, 0.0402, 0.6375], ["Y", 0.3419, 0.1492, 0.5802], ["O", 0.7786, 0.3417, 0.8018], ["Y", 0.4938, 0.2485, 0.4905], ["O", 0.2459, 0.5666, 0.7581], ["O", 0.63, 0.3555, 0.5261], ["O", 0.1122, 0.7556, 0.6271], ["Y", 0.3655, 0.4031, 0.9162], ["O", 0.0448, 0.0296, 0.4644], ["Y", 0.2522, 0.9888, 0.481], ["Y", 0.1235, 0.3723, 0.5629], ["O", 0.2954, 0.19, 0.4619], ["O", 0.4411, 0.7397, 0.8178], ["O", 0.3933, 0.7588, 0.685], ["Y", 0.2095, 0.5206, 0.8265], ["O", 0.0668, 0.4199, 0.7128], ["Y", 0.6803, 0.6555, 0.5946], ["O", 0.6805, 0.9414, 0.8062], ["Y", 0.5224, 0.9317, 0.5336], ["O", 0.645, 0.6345, 0.6637], ["Y", 0.7328, 0.6381, 0.7292], ["Y", 0.4113, 0.4944, 0.5369], ["O", 0.8124, 0.1245, 0.5526], ["Y", 0.1207, 0.2072, 0.8307], ["Y", 0.541, 0.9687, 0.7629], ["Y", 0.4313, 0.1634, 0.6761], ["O", 0.5641, 0.7954, 0.9447], ["O", 0.7249, 0.4001, 0.6244], ["Y", 0.1101, 0.6915, 0.8993], ["O", 0.9085, 0.996, 0.8371], ["Y", 0.2581, 0.8556, 0.653], ["O", 0.6816, 0.0847, 0.6268], ["Y", 0.5296, 0.5762, 0.8397], ["O", 0.7939, 0.5993, 0.5414], ["Y", 0.9199, 0.2986, 0.7478], ["Y", 0.951, 0.8205, 0.6661], ["Y", 0.948, 0.9639, 0.8989], ["Y", 0.58, 0.9884, 0.9128], ["Y", 0.6734, 0.3246, 0.9071], ["O", 0.0524, 0.15, 0.896], ["O", 0.941, 0.5541, 0.4668], ["O", 0.6009, 0.1532, 0.4392], ["Y", 0.9164, 0.1534, 0.5], ["O", 0.05, 0.1652, 0.7712], ["O", 0.5916, 0.839, 0.5985], ["O", 0.7417, 0.8973, 0.8935], ["O", 0.9205, 0.3409, 0.9757], ["Y", 0.4107, 0.6978, 0.7512], ["O", 0.8168, 0.2765, 0.4596], ["Y", 0.8069, 0.8119, 0.83], ["O", 0.1179, 0.9332, 0.6955], ["O", 0.2481, 0.1761, 0.7087], ["Y", 0.7872, 0.9577, 0.5893], ["O", 0.651, 0.0863, 0.9713], ["O", 0.556, 0.0289, 0.7002], ["O", 0.0055, 0.7603, 0.5225], ["O", 0.2768, 0.3271, 0.8031], ["O", 0.7609, 0.4321, 0.7173], ["O", 0.5057, 0.5461, 0.5916], ["O", 0.1431, 0.6074, 0.4231], ["O", 0.0092, 0.4765, 0.6055], ["Y", 0.6619, 0.2396, 0.5837], ["O", 0.0264, 0.439, 0.7944], ["Y", 0.2982, 0.8685, 0.8359], ["O", 0.241, 0.0627, 0.8184], ["Y", 0.2379, 0.066, 0.9179], ["O", 0.149, 0.8982, 0.8984], ["O", 0.457, 0.3527, 0.7075], ["O", 0.5244, 0.3817, 0.8676], ["O", 0.3424, 0.9002, 0.7656], ["O", 0.9765, 0.3268, 0.5229], ["Y", 0.8229, 0.7454, 0.4957], ["Y", 0.0096, 0.6643, 0.5817], ["Y", 0.0859, 0.1281, 0.6546], ["O", 0.6664, 0.6452, 0.4442], ["O", 0.5884, 0.7814, 0.7378], ["O", 0.8661, 0.6581, 0.7846], ["O", 0.6346, 0.1509, 0.874], ["O", 0.5258, 0.1244, 0.5444], ["O", 0.3511, 0.9363, 0.9712], ["O", 0.2085, 0.5542, 0.5393], ["Y", 0.9001, 0.4354, 0.661], ["O", 0.8549, 0.762, 0.6086], ["O", 0.9284, 0.7511, 0.8902], ["Y", 0.0288, 0.3463, 0.918], ["O", 0.1991, 0.4419, 0.9502], ["Y", 0.7454, 0.7117, 0.924], ["Y", 0.2565, 0.3647, 0.7376], ["Y", 0.1284, 0.651, 0.488], ["O", 0.7634, 0.162, 0.7467], ["O", 0.1547, 0.2121, 0.5999], ["O", 0.3341, 0.3179, 0.5408], ["O", 0.8685, 0.8675, 0.9728]]}, "structure_after_r2scan": {"lattice_angstrom": [[10.9, 0.0, 0.0], [0.0, 10.9, 0.0], [0.0, 0.0, 32.959]], "sites_fractional": [["Ga", 0.972, 0.9625, 0.417], ["Ga", 0.2527, 0.2424, 0.4112], ["Ga", 0.996, 0.5287, 0.416], ["Ga", 0.2393, 0.7384, 0.4098], ["Ga", 0.516, 0.0206, 0.4204], ["Ga", 0.7327, 0.2379, 0.4126], ["Ga", 0.5377, 0.5368, 0.4259], ["Ga", 0.7472, 0.7492, 0.4056], ["P", 0.1142, 0.3718, 0.3783], ["P", 0.3787, 0.1197, 0.3717], ["P", 0.1204, 0.8754, 0.3719], ["P", 0.39, 0.6254, 0.3769], ["P", 0.6234, 0.386, 0.376], ["P", 0.8698, 0.1143, 0.3748], ["P", 0.6166, 0.8838, 0.3735], ["P", 0.8735, 0.6238, 0.3676], ["Ga", 0.9967, 0.2442, 0.3331], ["Ga", 0.2484, 0.9996, 0.3304], ["Ga", 0.0012, 0.7507, 0.3292], ["Ga", 0.2524, 0.4987, 0.3349], ["Ga", 0.5025, 0.2552, 0.3321], ["Ga", 0.7478, 0.9988, 0.3308], ["Ga", 0.4988, 0.7512, 0.3316], ["Ga", 0.7463, 0.4955, 0.33], ["P", 0.125, 0.125, 0.2894], ["P", 0.375, 0.375, 0.2894], ["P", 0.125, 0.625, 0.2894], ["P", 0.375, 0.875, 0.2894], ["P", 0.625, 0.125, 0.2894], ["P", 0.875, 0.375, 0.2894], ["P", 0.625, 0.625, 0.2894], ["P", 0.875, 0.875, 0.2894], ["Ga", 0.0, 0.0, 0.248], ["Ga", 0.25, 0.25, 0.248], ["Ga", 0.0, 0.5, 0.248], ["Ga", 0.25, 0.75, 0.248], ["Ga", 0.5, 0.0, 0.248], ["Ga", 0.75, 0.25, 0.248], ["Ga", 0.5, 0.5, 0.248], ["Ga", 0.75, 0.75, 0.248], ["P", 0.125, 0.375, 0.2067], ["P", 0.375, 0.125, 0.2067], ["P", 0.125, 0.875, 0.2067], ["P", 0.375, 0.625, 0.2067], ["P", 0.625, 0.375, 0.2067], ["P", 0.875, 0.125, 0.2067], ["P", 0.625, 0.875, 0.2067], ["P", 0.875, 0.625, 0.2067], ["Ga", 0.0, 0.25, 0.1654], ["Ga", 0.25, 0.0, 0.1654], ["Ga", 0.0, 0.75, 0.1654], ["Ga", 0.25, 0.5, 0.1654], ["Ga", 0.5, 0.25, 0.1654], ["Ga", 0.75, 0.0, 0.1654], ["Ga", 0.5, 0.75, 0.1654], ["Ga", 0.75, 0.5, 0.1654], ["P", 0.125, 0.125, 0.124], ["P", 0.375, 0.375, 0.124], ["P", 0.125, 0.625, 0.124], ["P", 0.375, 0.875, 0.124], ["P", 0.625, 0.125, 0.124], ["P", 0.875, 0.375, 0.124], ["P", 0.625, 0.625, 0.124], ["P", 0.875, 0.875, 0.124], ["Ga", 0.9998, 0.9989, 0.0846], ["Ga", 0.2544, 0.2559, 0.0825], ["Ga", 0.997, 0.5022, 0.083], ["Ga", 0.2517, 0.7473, 0.0803], ["Ga", 0.5019, 0.0003, 0.083], ["Ga", 0.7527, 0.2475, 0.0824], ["Ga", 0.5, 0.5011, 0.0762], ["Ga", 0.7452, 0.7458, 0.0808], ["P", 0.1278, 0.3838, 0.0427], ["P", 0.3883, 0.1359, 0.042], ["P", 0.1207, 0.8781, 0.0428], ["P", 0.3647, 0.6367, 0.0287], ["P", 0.6399, 0.3662, 0.0364], ["P", 0.8775, 0.1161, 0.0419], ["P", 0.615, 0.8708, 0.04], ["P", 0.8718, 0.6201, 0.0383], ["Ga", 0.0218, 0.2332, 0.0067], ["Ga", 0.2456, 0.0165, 0.0086], ["Ga", 0.984, 0.7681, 0.0007], ["Ga", 0.187, 0.5406, 0.9938], ["Ga", 0.5443, 0.2119, 0.9955], ["Ga", 0.7577, 0.9816, 0.0014], ["Ga", 0.4597, 0.8102, 0.9889], ["Ga", 0.7946, 0.4579, 0.9936], ["O", 0.7686, 0.8878, 0.6901], ["O", 0.9376, 0.0109, 0.6352], ["O", 0.1402, 0.1276, 0.9789], ["O", 0.3021, 0.9895, 0.541], ["O", 0.0554, 0.5003, 0.8731], ["O", 0.9119, 0.6376, 0.695], ["Y", 0.4302, 0.1943, 0.8426], ["Y", 0.7468, 0.1238, 0.8156], ["O", 0.3364, 0.5543, 0.874], ["Y", 0.5495, 0.4508, 0.6462], ["Y", 0.7684, 0.085, 0.6809], ["O", 0.2437, 0.801, 0.4624], ["Y", 0.5704, 0.8378, 0.6679], ["O", 0.8573, 0.8475, 0.437], ["O", 0.3988, 0.0107, 0.8792], ["O", 0.4556, 0.9724, 0.4697], ["Y", 0.8088, 0.4348, 0.5049], ["O", 0.2706, 0.2518, 0.8854], ["O", 0.5535, 0.5357, 0.772], ["O", 0.1564, 0.7225, 0.8333], ["Y", 0.6129, 0.3439, 0.7553], ["O", 0.7296, 0.5113, 0.9457], ["O", 0.5016, 0.2887, 0.9483], ["Y", 0.867, 0.4898, 0.8344], ["O", 0.4735, 0.2637, 0.6199], ["O", 0.6906, 0.8442, 0.5364], ["O", 0.9238, 0.233, 0.6795], ["O", 0.531, 0.1718, 0.7868], ["O", 0.8514, 0.3483, 0.8827], ["Y", 0.1829, 0.0325, 0.7501], ["O", 0.7031, 0.6338, 0.8603], ["Y", 0.0291, 0.5886, 0.7465], ["O", 0.0873, 0.6662, 0.9697], ["O", 0.4661, 0.4634, 0.47], ["O", 0.2973, 0.051, 0.637], ["Y", 0.3316, 0.1587, 0.5797], ["O", 0.7724, 0.3395, 0.8006], ["Y", 0.4926, 0.2497, 0.49], ["O", 0.2355, 0.5718, 0.7563], ["O", 0.6361, 0.3462, 0.5239], ["O", 0.0979, 0.7608, 0.6251], ["Y", 0.3597, 0.4027, 0.9152], ["O", 0.0476, 0.0349, 0.4613], ["Y", 0.2519, 0.9958, 0.4793], ["Y", 0.1167, 0.3831, 0.5635], ["O", 0.2945, 0.1965, 0.4612], ["O", 0.4254, 0.7323, 0.8163], ["O", 0.3812, 0.769, 0.6844], ["Y", 0.2036, 0.5273, 0.825], ["O", 0.0579, 0.4208, 0.7116], ["Y", 0.6575, 0.6813, 0.5888], ["O", 0.6694, 0.9423, 0.8052], ["Y", 0.5051, 0.934, 0.5388], ["O", 0.6357, 0.6373, 0.6593], ["Y", 0.7242, 0.6389, 0.7273], ["Y", 0.3987, 0.5022, 0.5341], ["O", 0.8107, 0.1183, 0.5435], ["Y", 0.1194, 0.2134, 0.8297], ["Y", 0.5393, 0.9755, 0.7593], ["Y", 0.4185, 0.1686, 0.6753], ["O", 0.5594, 0.7955, 0.9444], ["O", 0.7204, 0.3744, 0.6268], ["Y", 0.1026, 0.6929, 0.898], ["O", 0.8972, 0.9923, 0.8358], ["Y", 0.2525, 0.8576, 0.6478], ["O", 0.6868, 0.0682, 0.6192], ["Y", 0.5215, 0.5738, 0.8377], ["O", 0.791, 0.5995, 0.5426], ["Y", 0.9135, 0.2966, 0.747], ["Y", 0.9444, 0.8254, 0.6668], ["Y", 0.9408, 0.9636, 0.8972], ["Y", 0.5735, 0.9888, 0.913], ["Y", 0.6673, 0.3254, 0.9061], ["O", 0.0464, 0.151, 0.8942], ["O", 0.9339, 0.5652, 0.4676], ["O", 0.6028, 0.1574, 0.4387], ["Y", 0.9233, 0.1644, 0.4944], ["O", 0.0415, 0.1636, 0.7719], ["O", 0.5228, 0.8342, 0.5995], ["O", 0.7338, 0.897, 0.8929], ["O", 0.9182, 0.3407, 0.975], ["Y", 0.401, 0.7041, 0.7496], ["O", 0.8237, 0.2904, 0.4556], ["Y", 0.7954, 0.8114, 0.829], ["O", 0.1146, 0.9345, 0.6942], ["O", 0.2386, 0.1804, 0.7092], ["Y", 0.8123, 0.9649, 0.5846], ["O", 0.649, 0.0863, 0.971], ["O", 0.5499, 0.0358, 0.6955], ["O", 0.986, 0.7728, 0.5239], ["O", 0.2705, 0.3337, 0.8015], ["O", 0.7562, 0.4341, 0.7164], ["O", 0.5079, 0.5407, 0.5865], ["O", 0.1412, 0.6085, 0.4259], ["O", 0.9977, 0.4816, 0.6051], ["Y", 0.6562, 0.2326, 0.5813], ["O", 0.0185, 0.4406, 0.793], ["Y", 0.2939, 0.8717, 0.835], ["O", 0.2365, 0.0657, 0.8179], ["Y", 0.2302, 0.067, 0.9165], ["O", 0.1409, 0.899, 0.8981], ["O", 0.4499, 0.3564, 0.7047], ["O", 0.5185, 0.3816, 0.8669], ["O", 0.3421, 0.9067, 0.7652], ["O", 0.9753, 0.3327, 0.5222], ["Y", 0.8078, 0.7426, 0.4957], ["Y", 0.9856, 0.6678, 0.582], ["Y", 0.087, 0.1308, 0.6549], ["O", 0.6641, 0.647, 0.4436], ["O", 0.5801, 0.7837, 0.7352], ["O", 0.8552, 0.6572, 0.7833], ["O", 0.6281, 0.1507, 0.873], ["O", 0.5144, 0.1287, 0.5443], ["O", 0.3499, 0.9382, 0.9707], ["O", 0.199, 0.5634, 0.5382], ["Y", 0.8926, 0.4332, 0.6609], ["O", 0.8369, 0.7696, 0.6098], ["O", 0.9199, 0.751, 0.8892], ["Y", 0.0222, 0.3477, 0.9166], ["O", 0.1922, 0.4424, 0.9489], ["Y", 0.7386, 0.7107, 0.9228], ["Y", 0.2505, 0.3711, 0.7364], ["Y", 0.1157, 0.667, 0.4896], ["O", 0.7528, 0.1612, 0.7444], ["O", 0.1489, 0.2267, 0.6009], ["O", 0.3265, 0.3263, 0.5401], ["O", 0.8661, 0.8696, 0.9721]]}, "definitions": "The barrier for holes is the channel's valence edge less the insulator's, and that for electrons is the insulator's conduction edge less the channel's. By our own rule, the glass's valence edge passes over one filled level for every 20 anions, which in oxides usually puts it 0.2 to 0.7 eV under the highest, and with nitrogen can put it further. Its conduction edge passes over up to as many empty levels that are spread over fewer than ten atoms.", "run_times": ["r²SCAN and HSE06 on the channel's crystal in our DFT code (8 atoms): 15 s on 16 vCPUs (AMD EPYC).", "melt, quench and vibrations of the glass with PET-MAD, 6 runs (100 atoms): 794 to 1,457 s each on 4 vCPUs (AMD EPYC, Intel Xeon).", "r²SCAN relaxation of the glass in our DFT code, 6 runs (100 atoms): 71 to 793 s each on 16 vCPUs (AMD EPYC, Intel Xeon).", "levels of the glass in our DFT code, once with HSE06 and twice with dielectric-dependent PBE0, 6 runs (100 atoms): 268 to 374 s each on 16 vCPUs (AMD EPYC, Intel Xeon).", "melt and quench of the insulator on the channel with PET-MAD, 10 runs (215 atoms): 525 to 1,135 s each on 16 vCPUs (AMD EPYC, Intel Xeon).", "r²SCAN relaxation of the stack in our DFT code, 10 runs (215 atoms): 149 to 387 s each on 16 vCPUs (AMD EPYC, Intel Xeon)."]}